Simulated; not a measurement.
{"material": "amorphous Ga₈₃Si₉In₈ oxide", "family": "amorphous oxide semiconductors", "design": {"base": "Ga", "second": "In", "second_percent": 8, "third": "Si", "third_percent": 9, "fourth": null, "fourth_percent": 0}, "nominal_atomic_percent": {"Ga": 32.61, "In": 3.14, "O": 60.71, "Si": 3.54}, "method": "One cell of this glass, which learned potentials quenched from the melt and DFT then relaxed. One cell's values scatter about the glass's. Springs kept the hot anions from pairing. So fast a quench leaves more disorder than a real glass has, and the composition may really crystallise or unmix. VASP then calculated the cells in r²SCAN+rVV10 at one k-point, without spin. A cell counts as relaxed if no force is over 0.15 eV/Å. A learned potential proposes how the ions follow a strain or a field, and directions in which it slides are pinned. That can leave one cell's modulus a fifth too high. The moduli are Voigt's averages, an upper bound. Neighbours are counted within 1.32 times the cation's usual distance to its three nearest anions, and their means are over the cations. The mean bond length averages each kind of bond's median. The formation energy is from the elements' crystals and molecules, whose runs had their own cutoff and k-meshes, with no correction. The electrons' responses are plain r²SCAN's. The spectrum is of independent electrons on a finer mesh, with the empty bands raised by HSE06's shift. Tauc's line is fitted where α is 30,000 to 200,000 per cm, and no gap is given where it ends well below the cells' lowest transitions. The index is at 633 nm, from ε∞ in a finite field, with that spectrum's dispersion.", "check_against_measurements": {"summary": "Against measurements on dense films and bulk glasses of oxides and oxynitrides, this method's mean error, and its root-mean-square error in a change, were: density 1% low and 5% (45 cases); Young's modulus 18% low and 21% (29 cases); index 1% high and 3% (34 cases); dielectric constant κ 3% low and 37% (76 cases); Tauc gap 13% low and 23% (31 cases, and 1 with no value). Over amorphous materials of all sorts, they were 1% high and 2% for 50 bond lengths, and 1% high and 13% for 53 coordination numbers. No formation energy or thermal conductivity was compared.", "properties": {"density": {"bar": "met", "least_change_taken_as_resolved": "12%"}, "Young's modulus": {"bar": "missed, with an error in a change of 21% (23% among films), against a bar of 11% and 64% for predicting no change", "least_change_taken_as_resolved": "26%"}, "refractive index": {"bar": "missed, with an error in a change of 4.1% among films, against a bar of 3.5% and 19% for predicting no change", "least_change_taken_as_resolved": "7%"}, "dielectric constant κ": {"bar": "missed, with an error in a change of 37% (45% among films), against a bar of 15% and 90% for predicting no change", "least_change_taken_as_resolved": "57%"}, "mean bond length": {"bar": "missed, with an error in a change of 2.7% among films, against a bar of 2% and 22% for predicting no change", "least_change_taken_as_resolved": "4%"}, "mean coordination number": {"bar": "missed, with an error in a change of 13% (15% among films), against a bar of 10% and 69% for predicting no change", "least_change_taken_as_resolved": "17%"}}}, "atoms_in_the_cell": {"Ga": 33, "In": 3, "O": 62, "Si": 4}, "density_g_per_cm3": 5.13, "youngs_modulus_gpa": 114.353, "mean_coordination": 4.625, "mean_bond_length_angstrom": 1.899, "formation_energy_ev_per_atom": -2.094, "static_dielectric_constant": 11.846, "refractive_index": 1.868, "bulk_modulus_gpa": 103.162, "shear_modulus_gpa": 43.472, "electronic_dielectric_constant": 3.396, "hse06_gap_between_levels_at_gamma_ev": 3.691, "failures": [], "structure_from_the_learned_potential": {"cubic_cell_side_angstrom": 10.687, "positions_angstrom": {"Ga": [[0.698, 6.622, 7.717], [0.928, 5.248, 1.875], [10.588, 0.38, 8.343], [0.162, 0.058, 0.614], [5.024, 3.282, 8.939], [9.306, 8.902, 2.636], [2.983, 7.955, 9.541], [3.895, 6.695, 1.491], [8.379, 2.972, 7.882], [7.542, 6.962, 4.779], [5.889, 9.219, 10.258], [2.897, 6.767, 6.006], [5.556, 1.831, 1.873], [5.85, 4.982, 6.275], [1.76, 9.452, 6.467], [6.606, 8.245, 7.258], [8.011, 1.215, 10.168], [8.62, 4.002, 5.128], [10.367, 8.058, 10.251], [5.535, 10.377, 5.26], [10.281, 1.3, 5.388], [0.165, 5.912, 4.528], [6.125, 0.73, 7.854], [8.641, 1.48, 2.516], [3.008, 3.496, 0.718], [7.691, 6.891, 1.265], [9.968, 5.129, 9.768], [0.988, 2.704, 3.081], [7.315, 4.109, 0.24], [6.411, 9.513, 2.563], [3.371, 3.686, 5.505], [6.274, 2.284, 4.688], [5.708, 6.052, 9.533]], "In": [[1.662, 8.692, 3.262], [3.478, 10.359, 1.324], [2.889, 0.716, 9.16]], "O": [[8.047, 7.539, 3.107], [7.991, 2.654, 3.934], [3.957, 1.958, 0.991], [2.522, 7.313, 7.806], [1.067, 1.947, 8.665], [6.705, 1.023, 6.05], [5.47, 3.446, 2.924], [5.466, 4.164, 10.529], [10.353, 1.495, 3.533], [4.481, 1.589, 8.322], [9.739, 2.836, 6.197], [6.765, 5.151, 4.418], [5.542, 10.596, 1.264], [9.957, 6.805, 8.873], [5.641, 0.966, 3.575], [6.366, 8.265, 1.111], [5.13, 3.264, 5.758], [0.188, 8.348, 6.801], [1.451, 7.764, 10.442], [6.195, 7.827, 8.964], [7.508, 4.959, 1.948], [5.264, 6.146, 2.519], [5.578, 9.72, 7.074], [10.248, 5.559, 0.776], [7.236, 2.231, 1.008], [1.322, 0.422, 5.463], [4.175, 6.762, 10.337], [9.726, 10.594, 6.513], [6.904, 10.549, 9.451], [9.454, 1.233, 0.81], [10.187, 9.891, 9.756], [5.945, 8.95, 4.221], [3.93, 5.458, 5.385], [6.778, 2.358, 8.743], [3.984, 9.539, 9.889], [8.717, 3.825, 9.598], [0.34, 4.344, 3.546], [3.304, 8.35, 2.017], [0.88, 6.782, 3.096], [10.144, 8.931, 4.409], [9.14, 5.8, 5.096], [3.84, 0.416, 5.592], [9.073, 1.389, 8.613], [0.239, 9.593, 2.02], [1.627, 10.171, 8.086], [0.729, 4.708, 8.604], [8.212, 8.382, 6.175], [2.555, 0.041, 3.204], [7.563, 4.098, 6.66], [2.968, 3.508, 9.505], [1.89, 0.43, 0.253], [2.521, 2.46, 4.258], [1.286, 3.166, 1.376], [5.218, 4.954, 8.063], [1.19, 5.951, 6.037], [7.394, 5.956, 10.342], [8.109, 10.373, 2.712], [2.597, 8.423, 5.216], [6.289, 6.809, 6.186], [2.34, 3.428, 6.928], [9.102, 8.071, 0.882], [2.771, 5.201, 1.499]], "Si": [[2.683, 0.826, 4.601], [6.167, 4.895, 2.912], [1.727, 3.418, 8.391], [9.665, 9.033, 5.947]]}}, "structure_relaxed_by_dft": {"cubic_cell_side_angstrom": 10.667, "positions_angstrom": {"Ga": [[0.71, 6.61, 7.703], [0.904, 5.242, 1.858], [10.569, 0.375, 8.311], [0.161, 0.07, 0.606], [5.006, 3.272, 8.919], [9.299, 8.891, 2.63], [2.985, 7.943, 9.522], [3.897, 6.692, 1.497], [8.372, 2.962, 7.855], [7.502, 6.982, 4.775], [5.875, 9.2, 10.256], [2.921, 6.758, 5.993], [5.544, 1.813, 1.881], [5.833, 4.971, 6.266], [1.79, 9.446, 6.447], [6.606, 8.232, 7.262], [8.0, 1.221, 10.14], [8.603, 4.029, 5.113], [10.338, 8.047, 10.224], [5.525, 10.339, 5.257], [10.254, 1.311, 5.375], [0.167, 5.914, 4.517], [6.118, 0.72, 7.849], [8.617, 1.487, 2.506], [3.014, 3.505, 0.713], [7.702, 6.856, 1.26], [9.911, 5.142, 9.737], [0.981, 2.698, 3.062], [7.3, 4.08, 0.24], [6.408, 9.454, 2.562], [3.367, 3.673, 5.493], [6.27, 2.267, 4.696], [5.703, 6.034, 9.519]], "In": [[1.667, 8.681, 3.258], [3.474, 10.351, 1.318], [2.879, 0.729, 9.143]], "O": [[8.034, 7.526, 3.096], [7.977, 2.652, 3.932], [3.953, 1.952, 0.979], [2.541, 7.315, 7.781], [1.044, 1.952, 8.654], [6.724, 1.005, 6.05], [5.452, 3.426, 2.939], [5.44, 4.158, 10.526], [10.327, 1.482, 3.515], [4.471, 1.578, 8.296], [9.722, 2.853, 6.193], [6.767, 5.133, 4.418], [5.545, 10.559, 1.263], [9.91, 6.809, 8.83], [5.618, 0.939, 3.585], [6.336, 8.204, 1.113], [5.122, 3.232, 5.774], [0.207, 8.336, 6.791], [1.44, 7.705, 10.399], [6.192, 7.811, 8.965], [7.487, 4.944, 1.945], [5.245, 6.129, 2.546], [5.545, 9.693, 7.077], [10.182, 5.57, 0.779], [7.217, 2.221, 1.021], [1.318, 0.438, 5.453], [4.171, 6.746, 10.322], [9.714, 10.574, 6.496], [6.899, 10.52, 9.439], [9.437, 1.246, 0.802], [10.168, 9.874, 9.727], [5.951, 8.891, 4.233], [3.946, 5.437, 5.364], [6.76, 2.361, 8.742], [3.976, 9.53, 9.874], [8.71, 3.785, 9.587], [0.3, 4.332, 3.538], [3.306, 8.35, 2.011], [0.88, 6.777, 3.074], [10.14, 8.905, 4.397], [9.123, 5.833, 5.111], [3.825, 0.404, 5.594], [9.042, 1.368, 8.572], [0.257, 9.57, 2.001], [1.637, 10.154, 8.071], [0.721, 4.718, 8.583], [8.197, 8.379, 6.168], [2.55, 0.05, 3.194], [7.546, 4.106, 6.656], [2.959, 3.507, 9.477], [1.888, 0.445, 0.254], [2.527, 2.464, 4.232], [1.272, 3.175, 1.351], [5.194, 4.945, 8.05], [1.211, 5.937, 6.017], [7.41, 5.922, 10.302], [8.09, 10.355, 2.718], [2.62, 8.412, 5.189], [6.252, 6.805, 6.185], [2.317, 3.406, 6.905], [9.069, 8.083, 0.87], [2.762, 5.201, 1.507]], "Si": [[2.681, 0.834, 4.591], [6.151, 4.877, 2.919], [1.709, 3.419, 8.371], [9.66, 9.012, 5.938]]}}, "run_times": ["melt and quench on the learned potential PET-MAD-S 1.6 (with VASP's single points, to correct its pressure), 6 runs (99 to 102 atoms): 2,092 to 3,325 s each on 16 vCPUs (AMD EPYC, Intel Xeon).", "r²SCAN+rVV10 relaxation in VASP, 6 runs (99 to 102 atoms): 817 to 3,334 s each on 16 vCPUs (AMD EPYC, Intel Xeon).", "r²SCAN response to a field in VASP, 4 runs (99 to 102 atoms): 1,050 to 2,041 s each on 16 vCPUs (AMD EPYC, Intel Xeon).", "r²SCAN+rVV10 force constants in VASP, 4 runs (99 to 102 atoms): 1,388 to 1,708 s each on 16 vCPUs (AMD EPYC, Intel Xeon).", "r²SCAN+rVV10 elastic constants in VASP, 6 runs (99 to 102 atoms): 1,992 to 3,617 s each on 16 vCPUs (AMD EPYC, Intel Xeon).", "HSE06 levels in VASP, 4 runs (99 to 102 atoms): 247 to 384 s each on 16 vCPUs (AMD EPYC, Intel Xeon).", "r²SCAN optical spectrum in VASP, 4 runs (99 to 102 atoms): 1,294 to 1,955 s each on 16 vCPUs (AMD EPYC, Intel Xeon)."]}